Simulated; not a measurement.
{"fragment": "PF2O", "formula": "POF2", "face": "Rh(211)", "about": "Part of a network of reactions for the thermal atomic layer deposition of Rh on itself. The slab was cut from the crystal at rev-vdW-DF2's lattice (a = 3.811 Å), and is 8.4 Å thick, with its lowest 50% of atoms held. It has (111) terraces three atoms wide, between (100) steps. In rev-vdW-DF2's tests of this slab with Cl, CO and an adatom, a finer k-mesh than the energies' moved an energy of adsorption by up to 0.02 eV (1.3%), a wider cell (where the site was the same) by 0.006 eV (0.4%), and more held layers by 0.03 eV (1.7%), where the percentages are of those energies' mean size. The clean slab has no moment in rev-vdW-DF2, but r²SCAN+rVV10 has a magnetic state that is 2 meV an atom lower, which isn't used.", "method": "Plane-wave PAW DFT. rev-vdW-DF2 made the structures and vibrations, from starts that learned potentials proposed, and r²SCAN+rVV10, optB88-vdW and RPBE are single points on those structures. optB88-vdW is close kin to rev-vdW-DF2, so their agreement shows little, and RPBE has no dispersion, so it binds large fragments too weakly. A star marks what is adsorbed. Each fragment is alone in its cell on a clean face, where a film that grows is crowded and rough. Energies are electronic, with no zero-point energy unless they say so. The slab is Rh72, with its lowest 36 atoms held, in a cell of 1.07 nm² by 25 Å, with a dipole correction. Its k-mesh is 2×2 shifted for structures and 3×3 for energies, which are extrapolated from a Gaussian smearing of 0.2 eV. Each energy had a search for lower electronic states. rev-vdW-DF2's also tested for a magnet, and the other methods have spin only where it found one. Free molecules and solids were relaxed in rev-vdW-DF2 too, in cells and meshes of their own, and each method has one cutoff for them and the slab. Atoms count as bonded within 1.22 times the sum of their covalent radii plus 0.1 Å, and hollows of different stacking aren't told apart. Wavenumbers are with the slab held still, so by the reduced mass the stretch of a bond to one of its atoms is too low, by up to about half where that atom is much the lighter.", "search": "The learned potential PET-MAD relaxed 112 starts, which were made by docking it at random sites. It then tried 64 changes to the lowest. Another learned potential relaxed 144 more starts. DFT relaxed 5 of the proposed structures.", "known_errors": ["Against 9 binding energies of H, O and small molecules on Ru, Rh and Ir, derived from measurements, the mean absolute error was 0.33 eV (29% of the mean size) in rev-vdW-DF2, 0.49 (43%) in r²SCAN+rVV10, 0.33 (29%) in optB88-vdW and 0.29 (25%) in RPBE. In rev-vdW-DF2, all of them were too strong. RPBE's error is mostly that of NH₃ and two alkanes, which it binds too weakly or not at all. In rev-vdW-DF2, 7 differences between them of over 0.2 eV (0.61 on average) were 25% off, and 100% had the right sign. So rev-vdW-DF2 missed our pass mark (0.2 eV and 25%, with differences under 50% off and 85% right in sign). Trends between faces are barely tested. No measured case had a halogen, a precursor or a large ligand, or was on Mo or a compound.", "A random 75 early fragments were searched again, about three times as hard and from another seed. In rev-vdW-DF2 that found a state over 0.1 eV lower (3% of a mean formation energy) in 6 of them, by at most 0.8 eV. The larger ones among them had had about 50 to 65 starts on PET-MAD, where later ones have 112."], "first_starts_that_became_something_else_on_PET-MAD": {"PFO* + F*": 4, "PF2* + O*": 1}, "formation_energy_eV": {"reaction": "H2O(g) + PH3(g) + 2 HF(g) → PF2O* + 3.5 H2(g)", "rev-vdW-DF2": -3.18, "r²SCAN+rVV10": -3.65, "optB88-vdW": -3.34, "RPBE": -1.9, "range": "1.75 eV, 58% of their mean size (0.47 eV without RPBE)", "signs": "agree"}, "in_rev-vdW-DF2": {"bonded": "O to 2 Rh; P to 1 Rh", "bonds_to_the_slab_Å": {"O1–Rh(s)": [2.19, 2.19], "P2–Rh(s)": [2.24]}, "own_bonds_Å": {"O1–P2": 1.59, "P2–F3": 1.59, "P2–F4": 1.59}, "bader_charge_e": -0.42, "bader_charges_e": {"O1": -1.29, "P2": 2.48, "F3": -0.8, "F4": -0.8}, "work_function_eV": {"clean": 5.15, "with_it": 5.44}, "d_band_centre_of_the_bonded_atoms_when_clean_eV": -1.68, "largest_move_of_a_slab_atom_Å": 0.19, "wavenumbers_cm-1": "38 102 133 168 180 231 356 398 515 762 786 812", "poses_and_their_eV_above_it_on_the_structures_mesh": [["O to 1 Rh; P to 2 Rh", -0.01], ["O to 2 Rh; P to 1 Rh", 0.0], ["O to 2 Rh; P to 3 Rh", 0.05]], "structure_Å": "O1 0.00 0.00 1.21; P2 1.00 1.23 1.16; F3 0.28 2.22 2.16; F4 2.13 0.71 2.15; Rh(s) -1.85 -0.10 0.04; Rh(s) 0.27 -1.84 0.05; Rh(s) 1.92 2.35 -0.55"}, "run_times": ["a search for a fragment's poses with the learned potential PET-MAD (76 atoms): 496 s on 16 vCPUs (AMD EPYC).", "relaxations with a learned potential, and not DFT (76 atoms): 23 s on one shared H100.", "rev-vdW-DF2 relaxation of a slab, 6 runs (72 to 76 atoms): 34 to 292 s each on 16 vCPUs (AMD EPYC, Intel Xeon).", "rev-vdW-DF2 single point on a slab, with a search for lower electronic states, 4 runs (72 to 76 atoms): 25 to 385 s each on 16 vCPUs (AMD EPYC, Intel Xeon).", "r²SCAN+rVV10 single point on a slab, with a search for lower electronic states, 2 runs (72 to 76 atoms): 122 to 183 s each on 16 vCPUs (AMD EPYC).", "optB88-vdW single point on a slab, with a search for lower electronic states, 2 runs (72 to 76 atoms): 38 to 45 s each on 16 vCPUs (AMD EPYC).", "RPBE single point on a slab, with a search for lower electronic states, 2 runs (72 to 76 atoms): 29 to 65 s each on 16 vCPUs (AMD EPYC, Intel Xeon).", "rev-vdW-DF2 force constants of an adsorbate by finite differences in the DFT code (76 atoms): 390 s on 16 vCPUs (AMD EPYC)."]}